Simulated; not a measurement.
{"formula": "CuZn2Cl6", "space_group": "C2/c", "property": "orbital make-up of the electronic states", "method": {"name": "r²SCAN+U+rVV10 (U = 3 eV on Cu), with Löwdin's projections of the states", "program": "our DFT code", "known_error": "In our tests on eleven compounds of Cr to Ni, VASP's U, which acts on other orbitals than our DFT code's, gave the d states 1 to 9 points more of the valence edge, in one made the lowest empty state another band's, and moved the d states' centre up by up to 0.4 eV and the anion's p down by up to 0.6 in the five where those were compared, while another choice of orbitals often changes a share by 10 to 60% of itself."}, "notes": ["Our DFT code projects the states on free atoms' orbitals, made orthogonal by Löwdin's method, and our own script averages over energy, so counts and shares are approximate.", "A shell's centre is the mean energy of the middle 80% of its filled states, over all its element's atoms, and its marks are the means around their 10% and 90% points. Its count includes its share of the bonds, so a formally empty shell has one too.", "In our tests against measurement (in arXiv:1505.05245 and arXiv:2007.11150), r²SCAN put the d states of Zn and Cd 1.6 to 3.2 eV too high.", "Energies are from the valence-band top, and states are counted down to −12 eV, or −17 for Zn 3d and Cl 3p. A shell may have gaps between its marks, so its centre is a mean and needn't be a level. Weight in a distant band can pull a mark far out, and the centre too.", "The U lowers the filled states of the shell that it acts on and raises the empty ones, so these figures depend on its size.", "The shares of the highest filled and the lowest empty state are means over any states that are degenerate with them. Those within 0.3 eV can differ, since a flatter band nearby can outweigh that state.", "The rest of the states lies in shells that aren't named, such as most elements' outer s, or in no orbital, as between the atoms. Most metals' empty p shells aren't projected on, so their neighbours' counts and shares take in part of that weight.", "The remaining notes are on the crystal's structure and ground state.", "In our tests on five chlorides and bromides, the gap in r²SCAN with a U was up to 1.5 eV too narrow.", "r²SCAN+U+rVV10 can choose the wrong magnetic order, or give one to a crystal that really has none."], "caution": "The crystal's structure or ground state is in some doubt; see the notes after the results.", "structure": {"cell": {"a": 13.221, "b": 11.249, "c": 6.225, "beta": 114.28}, "sites": [["Cu", "4e", 0, 0.1729, 0.25], ["Zn", "8f", 0.1956, 0.4073, 0.3137], ["Cl", "8f", 0.1202, 0.2399, 0.1057], ["Cl", "8f", 0.1201, 0.0945, 0.5961], ["Cl", "8f", 0.1312, 0.423, 0.5974]], "relaxed_in": "r²SCAN+U+rVV10 (U = 3 eV on Cu)", "starting_structure": "a calculated one from the Alexandria database"}, "values": {"filled_shells": {"Cu 3d": {"electrons_per_atom": 9.3, "centre_eV": -3.36, "lower_mark_eV": -4.8, "upper_mark_eV": -1.3}, "Zn 3d": {"electrons_per_atom": 10.0, "centre_eV": -5.16, "lower_mark_eV": -5.5, "upper_mark_eV": -3.7}, "Cl 3p": {"electrons_per_atom": 5.6, "centre_eV": -1.79, "lower_mark_eV": -4.5, "upper_mark_eV": -0.4}}, "shares_within_0.3_eV_of_the_valence_band_top_percent": {"Cl 3p": 89, "Cu 3d": 6, "Zn 3d": 3, "the rest": 1}, "shares_within_0.3_eV_of_the_conduction_band_bottom_percent": {"Cu 3d": 56, "Cl 3p": 41, "the rest": 3}, "shares_of_the_highest_filled_state_percent": {"Cl 3p": 89, "Cu 3d": 7, "Zn 3d": 4}, "shares_of_the_lowest_empty_state_percent": {"Cu 3d": 53, "Cl 3p": 42, "Zn 3d": 1, "the rest": 4}, "other_spins_edge_below_the_valence_band_top_eV": 0.07, "other_spins_edge_above_the_conduction_band_bottom_eV": 3.38, "top_and_bottom_have_opposite_spins": false}, "ground_state": {"method": "r²SCAN+U+rVV10", "program": "our DFT code", "energy_above_hull_meV_per_atom": 50, "magnetic_order": "ferromagnetic", "kind_of_order_is_decided_in_this_method": false}, "notes_on_the_results": {"notes": ["The remaining notes are on the crystal's structure and ground state.", "The magnetic order is undecided, since the lowest states are too close to rank with confidence.", "The electrons with a U may settle in several states, and this is the lowest that a search found in this cell."]}, "run_times": {"this_property": ["Our DFT code, r²SCAN+U+rVV10 single point with density of states (18 atoms, 45 k-points, 490-point k-mesh for the density of states, spin-polarised): 2.8 min on 16 vCPUs (Intel Xeon)."]}}